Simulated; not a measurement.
{"formula": "Y2CoSn2", "space_group": "C2/m", "property": "relaxed structure and formation energy", "method": {"name": "r²SCAN", "program": "dft", "known_error": "On magnetic metals in our tests, it missed measured formation enthalpies by 0.08 eV per atom and volumes by 2% on average. Its competing phases and elements may have used any of our builds. Put on one zero, their energies agreed within 0.13 meV per atom in nine of ten, but about one magnetic run in fifty ended in another state."}, "notes": ["A learned potential took the relaxation's first steps, and DFT finished it. No distortion of lower symmetry was looked for, except any that an order of spins or orbitals brings, so the crystal may be unstable against one.", "The values with spin–orbit coupling rest on a further run, with no atom moved and the spins started along c. All the others leave it out.", "The hull is built from a list of measured and predicted phases of these elements, in the same method. Most of those were relaxed by a learned potential and then loosely by DFT, which in a few left the potential's cell as it was.", "In our tests the cohesive energies of 22 transition metals missed by 0.4 eV per atom on average, and a compound carries its elements' errors in proportion.", "The states at the Fermi level are averaged over about 0.1 eV.", "A label such as Y1 counts that element's sites, in the structure's order.", "The formation energy is relative to hcp Y (ferromagnetic in r²SCAN, unlike the real metal; the moments lower that metal by about 40 meV per Y atom), ferromagnetic fcc Co (lower in r²SCAN than its usual form) and grey Sn.", "Our list of phases has no other structure of this formula, so none was compared.", "r²SCAN puts the magnetic metals Cr, Fe and Co too low in energy beside many of their compounds, so one that has been made can seem unstable, most of all where that element is among its competing phases. In our tests, the formation energies of CoSb, Co₂P, Zr₂Co, HfCo₂, FeGe, FeSi and Cr₃Si lay about 0.1 to 0.2 eV per atom above measured ones, but those of Pt's alloys with Cr or Fe (CrPt₃, FePt, FePt₃ and Fe₃Pt) lay about as far below. r²SCAN puts grey tin, the reference for Sn, about 0.1 eV per atom too far below white tin, the metal (against the real difference in Mehl et al., arXiv:2010.07168). So a metal's formation energy can be about 0.1 eV too high for each Sn atom, as our fit to measured intermetallics also finds, with a wide scatter. That changes its energy above the hull only where elemental Sn is a competing phase.", "r²SCAN can give a metal moments that are too large, or that the real one lacks, and can choose the wrong order."], "values": {"formation_energy_eV_per_atom": -0.621, "energy_above_hull_meV_per_atom": 62, "cohesive_energy_eV_per_atom": 4.52, "band_gap_eV": 0.0, "states_at_fermi_level_per_eV_per_atom": 0.42, "unenhanced_sommerfeld_coefficient_mJ_per_K2_per_mol_of_atoms": 0.98, "density_g_per_cm3": 6.71, "volume_Å3_per_atom": 23.48, "magnetic_order": "antiferromagnetic", "kind_of_order_is_decided_in_this_method": true, "net_moment_μB_per_formula_unit": 0.0, "formation_energy_with_spin_orbit_eV_per_atom": -0.622, "band_gap_with_spin_orbit_eV": 0.0, "states_at_fermi_level_with_spin_orbit_per_eV_per_atom": 0.42, "dimensions_of_bonding": 3, "is_polar": false, "nearest_neighbours_Å": {"Co–Sn": 2.57, "Y–Co": 3.05}, "neighbours": {"Y1": "4 Co (1 at 3.07, 2 at 3.26 and 1 at 3.61 Å), 7 Sn at 3.10 to 3.38 Å and 4 Y (2 at 3.69 and 2 at 3.84 Å)", "Y2": "2 Co at 3.05 Å, 6 Sn at 3.14 to 3.28 Å and 4 Y (1 at 3.69, 1 at 3.78 and 2 at 3.84 Å)", "Co": "4 Sn (2 at 2.57, 1 at 2.64 and 1 at 2.82 Å) and 5 Y (2 at 3.05, 1 at 3.07 and 2 at 3.26 Å)", "Sn1": "3 Co (2 at 2.57 and 1 at 2.82 Å), 6 Y at 3.14 to 3.38 Å and 1 Sn at 3.21 Å", "Sn2": "1 Co at 2.64 Å, 1 Sn at 2.90 Å and 7 Y at 3.10 to 3.28 Å"}, "lowest_mixture_of_other_formulas": [{"formula": "YSn", "space_group": "Cmcm", "share_of_atoms": 0.8, "formation_energy_eV_per_atom": -0.853, "structure_is_by_analogy": true}, {"formula": "Co", "share_of_atoms": 0.2}], "energy_above_that_mixture_meV_per_atom": 62}, "structure": {"cell": {"a": 10.976, "b": 4.382, "c": 10.911, "beta": 116.53}, "sites": [["Y", "4i", 0.0002, 0, 0.1691], ["Y", "4i", 0.1879, 0, 0.6222], ["Co", "4i", 0.2804, 0, 0.1708], ["Sn", "4i", 0.3377, 0, 0.9436], ["Sn", "4i", 0.4747, 0, 0.6195]], "relaxed_in": "r²SCAN", "before_relaxation": {"source": "a calculated one from the Open Quantum Materials Database", "space_group": "C2/m", "cell": {"a": 10.905, "b": 4.43, "c": 10.803, "beta": 116.67}, "sites": [["Y", "4i", 0.0022, 0, 0.1681], ["Y", "4i", 0.1866, 0, 0.6212], ["Co", "4i", 0.2771, 0, 0.167], ["Sn", "4i", 0.3375, 0, 0.9438], ["Sn", "4i", 0.4768, 0, 0.6233]]}}, "notes_on_the_results": {"notes": ["The relaxed crystal is itself among the listed phases, one from OQMD."]}, "run_times": {"relaxation_and_ground_state": ["The learned potential PET-OMat, first guess at the structure, which DFT may not use (10 atoms): 8 s on 4 vCPUs (Intel Xeon).", "r²SCAN single point, 2 runs (10 atoms): 19 s (240 k-points, light settings) and 21 s (48 k-points, spin-polarised) on 4 vCPUs (AMD EPYC).", "r²SCAN single point, 19 runs (spin-polarised): from 15 s (10 atoms, 240 k-points, light settings) to 76 s (20 atoms, 200 k-points) on 16 vCPUs (AMD EPYC), summing to 11 min.", "r²SCAN relaxation, 2 runs (spin-polarised, 8 steps): 51 s (10 atoms, 200 k-points) and 81 s (20 atoms, 96 k-points) on 16 vCPUs (AMD EPYC).", "r²SCAN single point with band energies (20 atoms, 200 k-points, bands at 280 k-points, spin-polarised): 2.9 min on 16 vCPUs (AMD EPYC).", "r²SCAN single point with density of states (20 atoms, 56 k-points, 448-point k-mesh for the density of states, spin-polarised): 57 s on 16 vCPUs (AMD EPYC).", "r²SCAN+SOC single point with density of states (20 atoms, 56 k-points, 448-point k-mesh for the density of states): 5.3 min on 16 vCPUs (AMD EPYC).", "Together these used 5.9 vCPU-hours."]}}